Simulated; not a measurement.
{"formula": "GdFeO3", "space_group": "Pnma", "property": "the optical frequencies, with the atoms that move in each", "method": {"name": "lattice dynamics at Γ, starting from the crystal as relaxed in BLYP", "program": "our DFT code", "run_in": "BLYP", "as_run": ["Our DFT code calculated the vibrations at Γ by perturbation theory in BLYP, for the relaxed crystal, in its magnetic order and averaged over that order's domains."], "in_general": "The harmonic frequencies at the zone centre of the primitive cell are calculated in the ground state's own method and magnetic order, for a metal or an insulator. They leave out the longitudinal shift, anharmonicity and the rest of the zone, so they can't show that a crystal is stable. Against 15 or more crystals' measurements, r²SCAN's and HSE06's highest frequency was typically 2 or 3% off, more if soft. Our DFT code gives the force constants, or VASP the forces on displaced atoms, from which our own scripts take them. The scripts impose the crystal's symmetry and the acoustic sum rule, and find the modes."}, "notes": ["Our DFT code calculated the vibrations at Γ by perturbation theory in BLYP, for the relaxed crystal, in its magnetic order and averaged over that order's domains."], "values": {"lowest_optical_vibration_at_Γ_in_cm⁻¹": 64, "highest_vibration_at_Γ_without_the_longitudinal_shift_in_cm⁻¹": 517}, "structure": {"cell": {"a": 5.742, "b": 7.782, "c": 5.413}, "sites": [["Gd", "4c", 0.0684, 0.25, 0.4823], ["Fe", "4a", 0, 0, 0], ["O", "4c", 0.4624, 0.25, 0.6081], ["O", "8d", 0.1952, 0.5557, 0.697]], "relaxed_in": "BLYP", "starting_structure": "a measured one from the Crystallography Open Database"}, "notes_on_the_results": {"notes": ["Optical vibrations at Γ in cm⁻¹, each with the element that has the largest share of its kinetic energy: 64 (80% Gd), 75 (76% Gd), 78 (67% Gd), 98 (98% Gd), 101 (97% Gd), 111 (95% Gd), 114 (42% Fe), 124 (90% Gd), 130 (54% Fe), 131 (87% Gd), 136 (65% Fe), 139 (77% Fe), 143 (88% Fe), 146 (98% Gd), 154 (58% Fe), 158 (58% O), 181 (52% O), 182 (87% Fe), 182 (63% O), 227 (92% O), 232 (90% O), 236 (73% Fe), 238 (67% Fe), 253 (81% Fe), 259 (74% Fe), 262 (80% O), 263 (46% Fe), 276 (98% O), 277 (100% O), 282 (96% O), 288 (99% O), 295 (71% Fe), 296 (88% O), 299 (64% O), 300 (93% O), 301 (99% O), 314 (100% O), 318 (98% O), 320 (98% O), 341 (86% O), 370 (89% O), 374 (99% O), 397 (98% O), 419 (99% O), 421 (100% O), 441 (99% O), 444 (100% O), 446 (98% O), 455 (99% O), 456 (100% O), 456 (98% O), 476 (97% O), 481 (87% O), 485 (97% O), 485 (100% O), 504 (100% O), 517 (100% O). In a polar crystal these are the transverse frequencies.", "Each element's frequency in cm⁻¹, if one of its atoms moved in every primitive cell, all in step, with the other atoms held, as a root mean square over sites and directions: Gd 131, Fe 210 and O 362. The root mean square of all the frequencies at Γ, with the three acoustic ones as zero, is 301 cm⁻¹."]}, "run_times": {"this_calculation": ["Our DFT code, BLYP DFPT Γ-point phonons with their ground state (20 atoms, 180 k-points, spin-polarised): 86 min on 16 vCPUs (AMD EPYC)."]}}